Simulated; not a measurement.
{"formula": "SrCaRh2Ge2", "space_group": "P4mm", "property": "optical response and colour of a metal", "method": {"name": "r²SCAN", "program": "dft", "known_error": "In our tests on 21 metals, its reflectance near 633 nm missed the measured one by 4 percentage points in the median, but by 19 to 28 in copper, TiN and AuAl₂, and in an earlier test by 38 in VN."}, "notes": ["The spectrum is that of independent particles, without local fields or spin–orbit coupling. The free electrons' damping isn't calculated, but taken as 0.1 eV. The transitions between bands are smeared by 0.1 eV, and their lifetimes, which would smooth peaks and dips, are left out.", "A reflectance is a flat surface's at normal incidence, and the colour is that of its mirror reflection in daylight. They and ε are means over polarisations. The film is free-standing and has that mean ε, and the sunlight is AM1.5G. The sphere is far smaller than the wavelength, and a value for a range is a mean over photon energy. The dip is the lowest clear local minimum from 390 to 750 nm, and its place is only rough.", "The lowest plasmon is taken as the first energy at which ε₁ rises through zero with an ε₂ under 2, or under 5 if that zero is sharp. The strongest peak of energy loss can lie far higher. Over 8 eV ε₁ often grazes zero, so the plasmon can be many eV wide, and another zero could have counted. Its energy hasn't been tested against measurement."], "values": {"unscreened_plasma_energy_of_free_electrons_eV": 3.51, "least_unscreened_plasma_energy_over_polarisations_eV": 3.42, "polarisation_of_plasmon_and_onset": "none, as they are those of the mean ε", "lowest_plasmon_eV": 13.59, "interband_onset_eV": null, "reflectance_percent": {"450 nm": 36, "550 nm": 49, "633 nm": 52, "650 nm": 52}, "permittivity_at_633_nm": {"ε1": 1.2, "ε2": 17}, "dip_in_reflectance": {"wavelength_nm": 460, "reflectance_percent": 36}, "interband_ε2": {"0.5 eV": 20, "0.75 eV": 20, "1 eV": 20, "1.25 eV": 17, "1.5 eV": 15, "2 eV": 17, "3 eV": 10, "5 eV": 5.6}, "colour_CIELAB": {"L*": 75, "a*": -1, "b*": 13, "C*": 13}, "sunlight_absorbed_by_an_opaque_piece_percent": 51, "daylight_through_a_10_nm_film_percent": 33, "width_of_hyperbolic_range_eV": 0.0, "absorption_of_a_small_sphere_in_water_um2_per_um3": {"400 to 700 nm": 21, "700 to 1350 nm": 7.1}, "mean_interband_ε2_from_800_to_2500_nm": 19}, "structure": {"cell": {"a": 4.197, "c": 7.43}, "sites": [["Sr", "1a", 0, 0, 0], ["Ca", "1b", 0.5, 0.5, 0.3627], ["Rh", "2c", 0.5, 0, 0.6612], ["Ge", "1a", 0, 0, 0.4775], ["Ge", "1b", 0.5, 0.5, 0.8415]], "relaxed_in": "r²SCAN", "starting_structure": "a calculated one from the Open Quantum Materials Database"}, "ground_state": {"method": "r²SCAN", "program": "dft", "energy_above_hull_meV_per_atom": 26, "magnetic_order": "none"}, "notes_on_the_results": {"notes": ["The free electrons' plasma energy is 3.51 eV (3.4 across c and 3.7 along c). The mean ε₁ first rises through zero at 0.83 eV, but with an ε₂ of 22 that is too damped to count as a plasmon. The lowest zero that is sharp, or has little loss, is the plasmon at 13.59 eV.", "The mean ε₂ of the transitions between bands is already over 1 at 0.3 eV, the lowest energy that is looked at, so no onset is given. A clear window, in which it stays under 1 just above the plasmon, is looked for only where the plasmon lies under 5 eV.", "At 633 nm, by axis, ε is 3.6 + 22i across c and −3.7 + 8.9i along c.", "Between 0.5 and 5 eV, a small sphere of it in water absorbs with its most prominent peak at 2.52 eV, where its cross-section for each volume is 27 μm² per μm³ and ε is 0.57 + 5.1i for the polarisation that absorbs most. By 5 eV that cross-section has risen further, to 65. The sphere's plasmon needs ε₁ near −3.5 and a small ε₂.", "From 3.10 eV to 4.93 eV, ε₁ is negative for one polarisation and positive for another, and that is the widest of several such stretches. But to count as hyperbolic it has to be larger in size than ε₂ in both, and no such range is 0.05 eV wide. Within that stretch it comes nearest at 3.52 eV, where ε is −5.2 + 7.8i across c and 5.9 + 5.5i along c."]}, "run_times": {"this_property": ["r²SCAN single point with independent-particle optics (6 atoms, 432 k-points, 100 bands, k·p interpolation between the k-points): 66 s on 4 vCPUs (AMD EPYC)."]}}